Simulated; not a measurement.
{"material": "amorphous Si₆₁H₃₉ at 1.882 g/cm³", "family": "covalent amorphous films", "design": {"base": "Si", "second": "H", "second_percent": 39, "third": null, "third_percent": 0, "fourth": null, "fourth_percent": 0, "packing": 89}, "nominal_atomic_percent": {"H": 39.0, "Si": 61.0}, "method": "Learned potentials (NEPs) cooled 6 melts of about 138 atoms (starting temperature 2100 to 2300 K) at 4.8 to 320 K/ps, at the design's density. Of several coolings of each, the amorphous one of lowest energy was annealed by the learned potential PET-MAD. The amorphous ones were 6 from NEP89. r²SCAN+rVV10 then relaxed each glass's atoms at 0 K. Springs hindered gas molecules from forming while it was hot, and where there is Si they also hinder any O from bonding to C or H. The density is an input. So fast a quench leaves far more dangling bonds than a real film has, and the composition may really crystallise or unmix. VASP then calculated the cells in r²SCAN+rVV10 at one k-point, without spin. A cell counts as relaxed if no force is over 0.15 eV/Å. A learned potential proposes how the ions follow a strain or a field, and directions in which it slides are pinned. That can leave one cell's modulus a fifth too high. The moduli are Voigt's averages, an upper bound. Neighbours are counted within 0.4 Å of the sum of their covalent radii but not across four-membered rings, and their means are over the atoms other than hydrogen. The mean bond length averages each kind of bond's median, and leaves out bonds to hydrogen. The formation energy is from the elements' crystals and molecules, whose runs had their own cutoff and k-meshes, with no correction. The electrons' responses are plain r²SCAN's. The spectrum is of independent electrons on a finer mesh, with the empty bands raised by HSE06's shift. The index is at 633 nm, from ε∞ in a finite field, with that spectrum's dispersion. A defect's absorption can pull a cell's index below √ε∞.", "check_against_measurements": {"summary": "Against measurements on deposited films, at their measured densities, this method's mean error, and its root-mean-square error in a change, were: Young's modulus 15% high and 31% (9 cases, and 4 with no value); index 31% high and 76% (10 cases, and 7 with no value); dielectric constant κ 4% low and 23% (13 cases, and 1 with no value). Over amorphous materials of all sorts, they were 1% high and 2% for 50 bond lengths, and 1% high and 13% for 53 coordination numbers. The index did no better than predicting no change. No formation energy or thermal conductivity was compared.", "properties": {"Young's modulus": {"bar": "missed, with an error in a change of 31%, against a bar of 22% and 143% for predicting no change", "least_change_taken_as_resolved": "37%"}, "dielectric constant κ": {"bar": "missed, with an error in a change of 23%, against a bar of 15% and 40% for predicting no change", "least_change_taken_as_resolved": "27%"}, "mean bond length": {"bar": "missed, with an error in a change of 2.7% among films, against a bar of 2% and 22% for predicting no change", "least_change_taken_as_resolved": "4%"}, "mean coordination number": {"bar": "missed, with an error in a change of 13% (15% among films), against a bar of 10% and 69% for predicting no change", "least_change_taken_as_resolved": "17%"}}, "failed": {"refractive index": "an error in a change of 76%, against a bar of 3.5% and 18% for predicting no change"}}, "density_g_per_cm3": {"mean": 1.882, "standard_error": 0.0, "cells": 6}, "youngs_modulus_gpa": {"mean": 60.047, "standard_error": 0.686, "cells": 6}, "refractive_index": {"mean": 3.299, "standard_error": 0.05, "cells": 2}, "static_dielectric_constant": {"mean": 10.269, "standard_error": 0.066, "cells": 2}, "mean_coordination": {"mean": 3.98, "standard_error": 0.009, "cells": 6}, "mean_bond_length_angstrom": {"mean": 2.347, "standard_error": 0.001, "cells": 6}, "formation_energy_ev_per_atom": {"mean": 0.189, "standard_error": 0.005, "cells": 6}, "pressure_gpa": {"mean": 0.766, "standard_error": 0.095, "cells": 6}, "reuss_lower_bound_on_youngs_modulus_gpa": 57.776, "neighbours": {"H": {"Si": {"number": 1.019, "median_distance_angstrom": 1.49}}, "Si": {"H": {"number": 0.651, "median_distance_angstrom": 1.49}, "Si": {"number": 3.329, "median_distance_angstrom": 2.347}}}, "notes_on_the_results": {"remarks": ["Cell 2 gave no response to a field. Its gap in r²SCAN is under 0.25 eV, which is too narrow for a finite field.", "Cell 3 gave no response to a field. Its ε∞ was very uneven or far too large, as a level in the gap can make it, and is left out.", "HSE06's highest filled and lowest empty levels at Γ, which may be a defect's, lie 1.19, 0.17, 0.58, 1.31 eV apart in the cells. It puts the six levels on each side of the gap 0.40 eV further apart, on average, than r²SCAN does.", "The cells' own indices are 3.249, 3.348.", "These cells' mean spectrum absorbs at the index's wavelength (α is about 60,000 cm⁻¹), so that figure is the real part."]}, "run_times": ["melt and quenches on learned NEPs in LAMMPS, and an anneal on PET-MAD-S 1.6, 6 runs (138 to 139 atoms): 3,410 to 5,213 s each on 4 vCPUs (AMD EPYC, Intel Xeon).", "r²SCAN+rVV10 relaxation in VASP, 6 runs (138 to 139 atoms): 374 to 914 s each on 16 vCPUs (AMD EPYC, Intel Xeon).", "r²SCAN response to a field in VASP, 3 runs (138 to 139 atoms): 561 to 1,516 s each on 16 vCPUs (AMD EPYC, Intel Xeon).", "r²SCAN+rVV10 force constants in VASP, 3 runs (138 to 139 atoms): 618 to 719 s each on 16 vCPUs (AMD EPYC).", "r²SCAN+rVV10 elastic constants in VASP, 6 runs (138 to 139 atoms): 786 to 1,465 s each on 16 vCPUs (AMD EPYC, Intel Xeon).", "HSE06 levels in VASP, 4 runs (138 to 139 atoms): 72 to 414 s each on 16 vCPUs (AMD EPYC, Intel Xeon).", "r²SCAN optical spectrum in VASP, 4 runs (138 to 139 atoms): 305 to 407 s each on 16 vCPUs (AMD EPYC, Intel Xeon).", "r²SCAN response to a field in VASP, with no result: 60 s on 16 vCPUs (AMD EPYC)."]}